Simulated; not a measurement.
{"series": "Capture at the (0/-1) level of Ge_Si in silicon, alone and with a neighbouring defect", "what_changes": "the neighbour", "about": "These values are gathered from the members' own records, and the series may have further members that aren't given here. A pair of members is compared in the methods that have both. The methods disagree on it if two put it in opposite orders, each by more than any stated margin, and it's otherwise too close to tell if one is within that margin. Signs are counted likewise. A percentage is null where the mean size is within the margin. Agreement between methods doesn't show that they're right.", "quantities": [{"quantity": "the level above the valence band, in eV", "methods_and_checks": ["DFT, in supercells of 120 to 224 sites, with the screened hybrid HSE06, r²SCAN with 1/ε∞ of exact exchange (DD-r²SCAN), the middle-range hybrid HISS and plain r²SCAN. Each has its own band edges and its own curves, along the line between the two charges' minima. A small v is a vacancy. HSE06's levels passed their lab check, missing 55 measured ones, mostly in Si, Ge and GaN, by 0.13 eV on average (10% of the gap), while HISS's and r²SCAN's failed it. HSE06's differences within a host missed by 0.14 eV, nearly their own mean size, its only three in oxides were about 0.4 eV too shallow, and no gate oxide or silicon nitride was checked."], "members": [{"member": "Ge_Si–v_Si", "note": "Its own record has further notes.", "HSE06": 0.75, "DD-r²SCAN": 0.69, "HISS": 0.88, "r²SCAN": 0.52}, {"member": "Ge_Si–C_i", "note": "Its own record has further notes.", "HSE06": 1.03, "DD-r²SCAN": 0.95, "HISS": 1.26}, {"member": "Ge_Si–N_Si", "HSE06": 0.88, "HISS": 1.16, "r²SCAN": 0.63}, {"member": "Ge_Si–Zn_Si", "note": "Its own record has further notes.", "HSE06": 0.31, "DD-r²SCAN": 0.3, "HISS": 0.44, "r²SCAN": 0.21}, {"member": "Ge_Si–In_Si", "note": "Its own record has further notes.", "HISS": 0.26}, {"member": "Ge_Si–Pt_Si", "note": "Its own record has further notes.", "HSE06": 0.93, "DD-r²SCAN": 0.9}, {"member": "Au_Si–Ge_Si", "note": "Its own record has further notes.", "HSE06": 0.75, "DD-r²SCAN": 0.76, "HISS": 0.95, "r²SCAN": 0.57}]}, {"quantity": "the mean of the two charges' relaxation energies, in eV", "methods_and_checks": ["DFT, in supercells of 120 to 224 sites, with the screened hybrid HSE06, r²SCAN with 1/ε∞ of exact exchange (DD-r²SCAN), the middle-range hybrid HISS and plain r²SCAN. Each has its own band edges and its own curves, along the line between the two charges' minima. A small v is a vacancy. These missed their lab check: 20 in HSE06, mostly in GaN, were too large by 0.17 eV on average (53% of their mean), as an offset and not a factor, though changes within a host were good to 28%."], "members": [{"member": "Ge_Si–v_Si", "note": "Its own record has further notes.", "DD-r²SCAN": 0.18, "HISS": 0.27, "r²SCAN": 0.13}, {"member": "Ge_Si–C_i", "note": "Its own record has further notes.", "HISS": 0.13}, {"member": "Ge_Si–N_Si", "HSE06": 0.28, "r²SCAN": 0.22}, {"member": "Ge_Si–Zn_Si", "note": "Its own record has further notes. HSE06's and DD-r²SCAN's rest on an extended curve.", "r²SCAN": 0.04}, {"member": "Ge_Si–In_Si", "note": "Its own record has further notes. HSE06's, DD-r²SCAN's and HISS's rest on an extended curve."}, {"member": "Ge_Si–Pt_Si", "note": "Its own record has further notes.", "HSE06": 0.14, "DD-r²SCAN": 0.13, "HISS": 0.15}, {"member": "Au_Si–Ge_Si", "note": "Its own record has further notes.", "HSE06": 0.15, "DD-r²SCAN": 0.15}]}, {"quantity": "the classical barrier to capturing an electron, in eV, where the level is in the gap and the curves give one under 2.5", "methods_and_checks": ["DFT, in supercells of 120 to 224 sites, with the screened hybrid HSE06, r²SCAN with 1/ε∞ of exact exchange (DD-r²SCAN), the middle-range hybrid HISS and plain r²SCAN. Each has its own band edges and its own curves, along the line between the two charges' minima. A small v is a vacancy. These missed their lab check: half of 16 in HSE06 were 0.12 to 2.3 eV where the measured activation energy is under 0.09, so a high one doesn't show that the real capture is slow."], "members": [{"member": "Ge_Si–v_Si", "note": "Its own record has further notes. HSE06's, DD-r²SCAN's, HISS's and r²SCAN's rest on an extended curve.", "HSE06": 0.05, "HISS": 0.09, "r²SCAN": 0.02}, {"member": "Ge_Si–C_i", "note": "Its own record has further notes. HSE06's is not found, as the level stops moving.", "r²SCAN": 0.0}, {"member": "Ge_Si–N_Si", "HSE06": 0.0, "DD-r²SCAN": 0.01, "HISS": 0.0, "r²SCAN": 0.0}, {"member": "Ge_Si–Zn_Si", "note": "Its own record has further notes. HSE06's, DD-r²SCAN's and HISS's rest on an extended curve."}, {"member": "Ge_Si–In_Si", "note": "Its own record has further notes. HSE06's, DD-r²SCAN's and HISS's rest on an extended curve."}, {"member": "Ge_Si–Pt_Si", "note": "Its own record has further notes. HSE06's, DD-r²SCAN's and HISS's rest on an extended curve.", "HSE06": 0.01, "DD-r²SCAN": 0.03, "HISS": 0.07, "r²SCAN": 0.01}, {"member": "Au_Si–Ge_Si", "note": "Its own record has further notes. HSE06's, DD-r²SCAN's, HISS's and r²SCAN's rest on an extended curve.", "r²SCAN": 0.01}]}, {"quantity": "the classical barrier to capturing a hole, in eV, where the level is in the gap and the curves give one under 2.5"}]}